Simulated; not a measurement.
{"formula": "Rb2Mg2InBr7", "space_group": "I4/mmm", "property": "relaxed structure and formation energy", "method": {"name": "r²SCAN+rVV10", "program": "dft"}, "notes": ["A learned potential took the relaxation's first steps, and DFT finished it. No distortion of lower symmetry was looked for, except any that an order of spins or orbitals brings, so the crystal may be unstable against one.", "The hull is built from a list of measured and predicted phases of these elements, in the same method. Most of those were relaxed by a learned potential and then loosely by DFT, which in a few left the potential's cell as it was.", "A label such as Br1 counts that element's sites, in the structure's order.", "The formation energy is relative to bcc Rb, hcp Mg, fcc In and solid Br₂.", "Our list of phases has no other structure of this formula, so none was compared.", "The gap of a halide in r²SCAN+rVV10 is typically 25 to 35% too narrow, by our tests."], "structure": {"cell": {"a": 5.259, "c": 27.213}, "sites": [["Rb", "4e", 0, 0, 0.1806], ["Mg", "4e", 0, 0, 0.4012], ["In", "2a", 0, 0, 0], ["Br", "2b", 0, 0, 0.5], ["Br", "4e", 0, 0, 0.305], ["Br", "8g", 0, 0.5, 0.0935]], "relaxed_in": "r²SCAN+rVV10", "before_relaxation": {"source": "a calculated one from the Alexandria database", "space_group": "I4/mmm", "cell": {"a": 5.372, "c": 27.672}, "sites": [["Rb", "4e", 0, 0, 0.1804], ["Mg", "4e", 0, 0, 0.4015], ["In", "2a", 0, 0, 0], ["Br", "2b", 0, 0, 0.5], ["Br", "4e", 0, 0, 0.3063], ["Br", "8g", 0, 0.5, 0.0934]]}}, "values": {"formation_energy_eV_per_atom": -1.625, "energy_above_hull_meV_per_atom": 39, "cohesive_energy_eV_per_atom": 3.15, "band_gap_eV": 4.03, "gap_is_direct": false, "least_direct_gap_eV": 4.37, "density_g_per_cm3": 3.94, "volume_Å3_per_atom": 31.36, "magnetic_order": "none", "dimensions_of_bonding": 3, "is_polar": false, "nearest_neighbours_Å": {"Mg–Br": 2.62, "Rb–Br": 3.38, "In–Br": 3.66}, "neighbours": {"Rb": "9 Br (1 at 3.38, 4 at 3.54 and 4 at 3.74 Å)", "Mg": "6 Br (1 at 2.62, 4 at 2.63 and 1 at 2.69 Å) [MgBr₆ octahedron, angles 87 to 93°]", "In": "12 Br (8 at 3.66 and 4 at 3.72 Å) [InBr₁₂ cuboctahedron]", "Br1": "2 Mg at 2.69 Å (180° apart) and 4 In at 3.72 Å", "Br2": "1 Mg at 2.62 Å and 5 Rb (1 at 3.38 and 4 at 3.74 Å)", "Br3": "2 Mg at 2.63 Å (174° apart), 2 Rb at 3.54 Å and 2 In at 3.66 Å"}, "lowest_mixture_of_other_formulas": [{"formula": "RbMgBr3", "space_group": "P6_3/mmc", "share_of_atoms": 0.833, "formation_energy_eV_per_atom": -1.848, "structure_is_by_analogy": true}, {"formula": "InBr", "space_group": "Cmcm", "share_of_atoms": 0.167, "formation_energy_eV_per_atom": -0.741, "structure_is_from": "the Materials Project"}], "energy_above_that_mixture_meV_per_atom": 39}, "notes_on_the_results": {"notes": ["Through its 6 Br, Mg shares faces with 4 In, and corners with 5 Mg (Mg–Br–Mg 174 to 180°). Through its 12 Br, In shares faces with 8 Mg and 4 In, and corners with 4 In. That count leaves out Rb.", "No moments survive from a start with parallel spins.", "The band gap is indirect, from the zone-boundary point k = (0.5, 0, 0.5) to Γ. The least direct gap lies at the zone-boundary point k = (0.5, 0, 0.5). Here k is in the reciprocal axes of the conventional cell."], "on_the_method": {"known_error": "On compounds with a large volume per atom in our tests, it missed measured formation enthalpies by 0.06 eV per atom and volumes by 1.7% on average. Its competing phases and elements may have used any of our builds. Put on one zero, their energies agreed within 0.13 meV per atom in nine of ten, but about one magnetic run in fifty ended in another state."}}, "run_times": {"relaxation_and_ground_state": ["The learned potential PET-MAD, first guess at the structure, which DFT may not use (12 atoms): 18 s on 4 vCPUs (AMD EPYC).", "r²SCAN+rVV10 single point (12 atoms, 25 k-points, spin-polarised): 31 s on 4 vCPUs (Intel Xeon).", "r²SCAN+rVV10 relaxation (12 atoms, 25 k-points, 6 steps): 22 s on 4 vCPUs (Intel Xeon).", "r²SCAN+rVV10 relaxation (12 atoms, 100 k-points, 2 steps): 7 s on 16 vCPUs (Intel Xeon).", "r²SCAN+rVV10 single point with band energies, 2 runs (12 atoms, 25 k-points): 10 s (bands at 16 k-points) and 17 s (bands at 30 k-points) on 4 vCPUs (Intel Xeon).", "Together these used 8.4 vCPU-minutes."]}}